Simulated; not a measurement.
{"formula": "La12Ag5In", "space_group": "Immm", "property": "plasma frequency and Fermi velocity", "method": {"name": "r²SCAN", "program": "The DFT code and BoltzTraP2 26.3.1", "known_error": "In our tests on 28 metals, its plasma frequencies missed the measured ones by 13% in the median and were mostly too high, most of all in the magnets Fe and FeSn, at 1.7 and 2.6 times the measured."}, "notes": ["BoltzTraP2 interpolated the bands from 3187 irreducible k-points. The sums over the Fermi surface are at 300 K, without spin–orbit coupling. The plasma frequency is Drude's, unscreened. All electrons are taken to have one mean free path λ, which isn't calculated. Correlations that make electrons heavier are left out.", "These are the figures of the magnetic order that is given, and can change much with that order."], "caution": "The crystal's structure or ground state is in some doubt; see the notes after the results.", "values": {"plasma_frequency_eV": 1.73, "rms_fermi_velocity_1e5_m_per_s": 1.7, "resistivity_times_mean_free_path_1e-16_ohm_m2": 31.0, "lowest_plasma_frequency_eV": 1.61, "highest_plasma_frequency_eV": 1.82, "resistivity_times_mean_free_path_along_best_axis_1e-16_ohm_m2": 28.5, "resistivity_times_mean_free_path_along_worst_axis_1e-16_ohm_m2": 35.4, "spin_polarisation_of_current_percent": 0}, "structure": {"cell": {"a": 10.288, "b": 10.424, "c": 10.767}, "sites": [["La", "8l", 0, 0.282, 0.3265], ["La", "8m", 0.1933, 0, 0.2453], ["La", "8n", 0.1747, 0.2713, 0], ["Ag", "2a", 0, 0, 0], ["Ag", "4e", 0.3586, 0, 0], ["Ag", "4j", 0.5, 0, 0.3697], ["In", "2c", 0.5, 0.5, 0]], "relaxed_in": "r²SCAN", "starting_structure": "a calculated one from the Alexandria database"}, "ground_state": {"method": "r²SCAN", "program": "dft", "energy_above_hull_meV_per_atom": 38, "magnetic_order": "ferromagnetic", "kind_of_order_is_decided_in_this_method": false}, "notes_on_the_results": {"notes": ["The plasma frequency is 1.82 eV along b, 1.76 along c and 1.61 along a, with a root mean square of 1.73.", "The resistivity times λ is 28.5 × 10⁻¹⁶ Ω m² along b, 29.9 along c and 35.4 along a, with a harmonic mean of 31.0.", "The mean plasma frequency is 1.23 eV for the majority spin and 1.22 eV for the minority spin, which add in squares. In these sums the two spins have 0.62 and 0.65 states per eV and atom, with root-mean-square velocities of 1.72 and 1.68 × 10⁵ m/s. With one relaxation time, the current's spin polarisation is 0%.", "The remaining notes are on the crystal's structure and ground state.", "The magnetic order is undecided, since the lowest states are too close to rank with confidence. DFT often gives a metal weak moments that the real one lacks, so this one's may not be real."]}, "run_times": {"this_property": ["r²SCAN single point with band energies, 16 runs (18 atoms, 192 k-points, spin-polarised): from 3.1 min (bands at 27 k-points) to 13 min (bands at 637 k-points) on 16 vCPUs (Intel Xeon), summing to 2.2 h.", "BoltzTraP2, band interpolation and Boltzmann transport, 5 runs (18 atoms): from 4 s (29 bands, 74 irreducible k-points) to 10 s (29 bands, 1,166 irreducible k-points) on 4 vCPUs (AMD EPYC), summing to 33 s.", "BoltzTraP2, band interpolation and Boltzmann transport (18 atoms, 29 bands, 3,187 irreducible k-points): 45 s on 32 vCPUs (AMD EPYC).", "Together these used 35 vCPU-hours."]}}